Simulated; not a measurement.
{"formula": "CuO", "space_group": "P4_2/mmc", "property": "infrared spectrum", "method": {"name": "PBEsol+U (U = 7 eV on Cu), from the harmonic vibrations at Γ and the Born charges", "program": "dft", "known_error": "In our tests of r²SCAN on 200 measured infrared and Raman lines of 41 crystals, half of the frequencies were within 1.6% and nine in ten within 7%, soft ones worst, but no intensity was compared with a measurement; none of those tests was in PBEsol+U."}, "notes": ["The magnetic order has less symmetry than the atoms, and the modes are averaged over its domains, so any splitting that it causes is left out.", "The lines are at their harmonic, transverse frequencies. Stability away from Γ wasn't calculated. Intensities are areas, averaged over directions and for a mole of the formula as it's written. A relative one has the largest as 100, and is null where symmetry forbids the line. Brackets give the direction of the field that is absorbed. Only the main shares of the kinetic energy are given. A line with no motion named may still stretch bonds.", "The remaining notes are on the crystal's structure and ground state.", "A real form can lie above another if it is made at high pressure or temperature. DFT can also misrank two forms, as r²SCAN puts rutile above anatase, and hcp Co above bcc.", "r²SCAN binds monovalent Cu in oxides too weakly against divalent Cu and the metal, by about 0.1 eV for each Cu atom in our test against measurement. So it makes Cu₂O unstable against CuO and Cu, though the real one is stable.", "r²SCAN can choose the wrong magnetic order, or give one to a crystal that really has none."], "caution": "The crystal's structure or ground state is in some doubt; see the notes after the results.", "structure": {"cell": {"a": 2.894, "c": 5.141}, "sites": [["Cu", "2c", 0, 0.5, 0], ["O", "2e", 0, 0, 0.25]], "relaxed_in": "r²SCAN", "starting_structure": "a measured one from the Crystallography Open Database"}, "values": {"infrared_active_lines": 3, "strongest_line_cm-1": 503, "its_intensity_km_per_mol": 420, "total_intensity_km_per_mol": 752, "highest_polar_longitudinal_frequency_cm-1": 608, "lines": [{"frequency_cm-1": 165, "symmetry": "Eu (⊥ c)", "relative_intensity": 0, "raman_active": false, "kinetic_energy": "Cu 94%"}, {"frequency_cm-1": 313, "symmetry": "B2u", "relative_intensity": null, "raman_active": false, "kinetic_energy": "Cu 100%"}, {"frequency_cm-1": 328, "symmetry": "Eg", "relative_intensity": null, "raman_active": true, "kinetic_energy": "O 100%"}, {"frequency_cm-1": 503, "symmetry": "Eu (⊥ c)", "relative_intensity": 100, "raman_active": false, "kinetic_energy": "O 74%, Cu 26%", "motion": "stretches Cu–O"}, {"frequency_cm-1": 545, "symmetry": "A2u (∥ c)", "relative_intensity": 79, "raman_active": false, "kinetic_energy": "O 80%, Cu 20%", "motion": "stretches Cu–O"}, {"frequency_cm-1": 618, "symmetry": "B1g", "relative_intensity": null, "raman_active": true, "kinetic_energy": "O 100%", "motion": "stretches Cu–O"}]}, "ground_state": {"method": "r²SCAN", "program": "dft", "energy_above_hull_meV_per_atom": 9, "magnetic_order": "antiferromagnetic"}, "notes_on_the_results": {"notes": ["Perturbation theory here doesn't take r²SCAN with spin, so the crystal was relaxed again in PBEsol+U, with a U of 7 eV on Cu. These results are for that crystal, and the structure that is given is the one from which it began. The new cell is 1.0% larger, and its gap on the k-mesh is 0.72 eV.", "By symmetry, the optical modes are B1g + Eg, seen in Raman spectra alone; A2u + 2Eu, seen in infrared spectra alone; and B2u, seen in neither.", "The Born charges, as means over directions and each element's atoms, are 1.76 for Cu and −1.76 for O.", "The remaining notes are on the crystal's structure and ground state.", "Its volume ends 6% larger than in the measured structure from which it began, which is beyond the usual error.", "The crystal's relaxation began in space group C2/c with 4 atoms in the primitive cell, and ended within 0.03 Å of the higher symmetry of space group P4_2/mmc.", "The crystal lies 9 meV per atom above another structure of this formula, one from the Materials Project in space group C2/c. That structure was calculated in its measured magnetic order, which our search of orders doesn't reach.", "Without a U, the gap in r²SCAN of a compound with moments on an open d shell can be several times too narrow."]}, "run_times": {"this_property": ["PBEsol+U single point, 5 runs (8 atoms, spin-polarised): from 3 s (60 k-points, light settings) to 26 s (480 k-points) on 4 vCPUs (AMD EPYC), summing to 48 s.", "PBEsol+U search for the lowest filling of the orbitals, 2 runs (8 atoms, 32 k-points, spin-polarised, light settings): 2 to 3 s each on 4 vCPUs (AMD EPYC).", "PBEsol+U relaxation, 2 runs (8 atoms, spin-polarised): 14 s (480 k-points, 2 steps) and 26 s (200 k-points, 8 steps) on 16 vCPUs (AMD EPYC).", "PBEsol+U single point with band energies (8 atoms, 480 k-points, bands at 350 k-points, spin-polarised): 27 s on 16 vCPUs (Intel Xeon).", "PBEsol+U single point with band energies (8 atoms, 480 k-points, bands at 34 k-points, spin-polarised): 30 s on 4 vCPUs (AMD EPYC).", "PBEsol+U DFPT Γ-point phonons, permittivity and Born charges with their ground state (8 atoms, 243 k-points, 400-point k-mesh for the field's response in a reduced basis, spin-polarised): 3.9 min on 16 vCPUs (AMD EPYC).", "Together these used 86 vCPU-minutes."]}}